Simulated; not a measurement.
{"formula": "TmAgTe2", "space_group": "P-42_1m", "property": "effective masses", "method": {"name": "r²SCAN+rVV10 without spin–orbit coupling or phonons, as the bare bands' conductivity masses, averaged over each edge's carriers at 300 K", "program": "Our DFT code and BoltzTraP2 26.3.1", "known_error": "We have no test with 4f electrons in the core, and in our tests against HSE06 with spin–orbit coupling, r²SCAN's mean masses were 8% off for the electrons of 12 semiconductors and 13% off for the holes of nine, which were mostly too light."}, "notes": ["A carrier's mass is the harmonic mean over directions.", "The distance to the next band is the least at one k-point, among the states within 0.1 eV of the edge.", "Spin–orbit coupling on its heavy atoms can change the masses markedly.", "Real 4f levels, which are left out, can lie within the gap, and then take the place of a band edge.", "Coordinates of k are in the reciprocal axes of the conventional cell.", "The remaining notes are on the crystal's structure and ground state.", "Tm is calculated as trivalent, with its 4f electrons held in the core, so their moment and levels are left out. Its PAW file is pslibrary's, regenerated with an added f projector that was set by agreement with VASP.", "Tm's empty 4f level may really lie below the conduction band, and narrow the gap.", "r²SCAN+rVV10 puts Cu's and Ag's filled d levels too high, so such a compound's gap is typically 0.6 to 1.1 eV too narrow, and can close.", "The ground state's values with spin–orbit coupling are our DFT code's without it, plus the changes that VASP finds in r²SCAN, since our DFT code can't add it with our PAW files that hold 4f electrons in the core."], "structure": {"cell": {"a": 7.041, "c": 4.57}, "sites": [["Ag", "2a", 0, 0, 0], ["Tm", "2c", 0, 0.5, 0.1973], ["Te", "4e", 0.2023, 0.7023, 0.7096]], "relaxed_in": "r²SCAN+rVV10", "starting_structure": "a calculated one from the Materials Project"}, "values": {"electron_mass_mₑ": 0.51, "electron_masses_by_direction_mₑ": {"in the ab plane": 0.93, "along c": 0.27}, "electron_density_of_states_mass_mₑ": 0.84, "effective_density_of_conduction_states_at_300_K_per_cm3": 1.9e+19, "conduction_bottom_at": "near k = (0, 0, 0.06)", "distance_to_the_next_conduction_band_eV": 0.02, "hole_mass_mₑ": 0.42, "hole_masses_by_direction_mₑ": {"in the ab plane": 0.47, "along c": 0.35}, "hole_density_of_states_mass_mₑ": 0.41, "effective_density_of_valence_states_at_300_K_per_cm3": 6.6e+18, "valence_top_at": "Γ", "distance_to_the_next_valence_band_eV": 0.17}, "ground_state": {"method": "r²SCAN+rVV10", "program": "our DFT code", "energy_above_hull_meV_per_atom": 0, "magnetic_order_without_4f_moments": "none"}, "run_times": {"this_property": ["Our DFT code, r²SCAN+rVV10 single point with band energies (8 atoms, 48 k-points, bands at 36 k-points): 20 s on 4 vCPUs (AMD EPYC).", "Our DFT code, r²SCAN+rVV10 single point with band energies, 5 runs (8 atoms, 48 k-points): from 14 s (bands at 147 k-points) to 18 s (bands at 320 k-points) on 16 vCPUs (AMD EPYC), summing to 79 s.", "BoltzTraP2, band interpolation and Boltzmann transport (8 atoms, 5 bands, 602 irreducible k-points): 12 s on 4 vCPUs (AMD EPYC).", "Together these used 23 vCPU-minutes."]}}